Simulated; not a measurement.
{"what": "the Si 2p and O 1s XPS lines at a defect", "defect": "a vacancy of O", "place": "4.0 Å into the amorphous SiO₂ from interface 1, Si₃N₄ under SiO₂", "stack": "SiO₂ on Si₃N₄", "series": ["XPS lines: the O vacancy in a stack of SiO₂ on Si₃N₄, by its depth at interface 1, Si₃N₄ under SiO₂"], "model": "The clean cell has 264 atoms and is 11.3 × 11.3 Å in the plane. It repeats 14 Å of amorphous Si₃N₄ and 12 Å of amorphous SiO₂, with no vacuum. The two glasses are one small, fully bonded network, of about 2.8 g/cm³ in the nitride and 2.3 in the oxide. 7% of the nitride's atoms are H, which its band edges and permittivity leave out. The cell is one of 48 networks that were annealed by switching bonds under a model of springs, with 11 H atoms on chosen sorts of site. The learned potential PET-MAD relaxed the lowest, and r²SCAN chose among eight for a low energy, a clean gap and a usual density. The cell was aged until 47 anneals and pushes with PET-MAD proposed nothing that r²SCAN put 0.01 eV lower. r²SCAN then relaxed its atoms and its period. A real interface has many local structures, and this is only one.", "method": "XPS binding energies by ΔSCF in VASP 6.6.1, with plane waves to 420 eV and PAW potentials, in the screened hybrid HSE06, the meta-GGA r²SCAN and the GGA PBEsol, each self-consistent. A binding energy is the total energy with one core electron taken from one atom, less the ground state's, with the atoms held. The valence electrons relax about the hole. The hole is spherical and has no spin, and the other core electrons are frozen, so there are no multiplets, spin–orbit splittings, satellites or widths. The structures were relaxed beforehand in our DFT code's HSE06. The runs have the one k-point (¼, ¼, ¼). The electron leaves the cell, and the hole's periodic images are removed by this study's own solution of Komsa and Pasquarello's model, with the layers' calculated optical permittivities. That leaves a lone hole at its nearest interface, with the thick layer on each side going on for ever, and with any layer of under 8.5 Å between them as it is. No layer has free carriers. The defect has the lowest form that a search found near its site, from starts that were built by rule or proposed by learned potentials. It's named as it was built, and its bonds show what it became. Only a few of the added and near atoms have a hole. Most near ones were picked for a bond to an added atom or for the largest change of their potential in our DFT code, so they aren't typical. Each charge has the spin that a search for lower electronic states found in our DFT code, and keeps it with the hole. Of the charges that stayed at the defect, those given are up to three that HSE06 has lowest as the Fermi level crosses the gap of amorphous Si₃N₄, with the one at its top, and the neutral one of a bare O vacancy. None under −4 was tried, and those over +4 only for some impurities and added protons. The defect's own images are removed by that model too, with static permittivities, and its cell is lined up with the clean stack at the far atoms. The PAW files are H, N, O and Si_GW. VASP's warning from BRMIX comes once, as a charged cell's run starts from neutral atoms' densities, and is harmless there. Where mixing didn't settle, a run went on by direct minimisation, and any error from FEXCP is that first try's.", "known_errors": "Against measurements, this study's HSE06 values (r²SCAN's at metals) were off on average by 0.32 eV (28.4%) in 55 shifts of atoms at interfaces or defects (with the right sign in 50 of the 51 of 0.3 eV or more), 0.33 eV (12.1%) in 16 shifts between layers (with the right sign in 16 of the 16 of 0.3 eV or more) and 0.42 eV (42% of a typical shift of 1 eV) in 38 lines counted from another element's or from a metal's Fermi level. Our marks are 25% with nine right signs in ten for each of the first two groups, and 0.5 eV for the third. By those, the first misses. Without GeO₂'s values, whose miss led us to change Ge's PAW file, the first group was 0.29 eV (26.6%) off, and the first misses. 49 more measured values have no calculated one. A measured peak's assignment to a bonding is itself often inferred, and some were measured on another shell, as Ga's and Ge's 3d. Of the shifts in the first two groups, Si's 36 were 0.20 eV (10.8%) off; O's 12 were 0.50 eV (32.1%) off. As a test of the frozen core, HSE06's shifts between gas molecules were set against all-electron ΔSCF in PySCF: Si 2p was, on average over 5 shifts, 0.26 eV (12%) too large; O 1s was, on average over 15 shifts, 0.02 eV (1%) off. In r²SCAN, a cell of twice the area moved six shifts in three clean stacks by up to 0.04 eV (4% of a shift of 1 eV), and a 4 × 4 mesh of k-points by up to 0.01. A shift between two layers includes this model's interface dipole. Its error can only be judged from the band offsets, which have the functional's own error too. In our DFT code's HSE06 its barrier for holes from amorphous Si₃N₄ into amorphous SiO₂, as a mean over its interfaces, is 0.28 eV (11%) under one laboratory's measurement. Over this study's defects the size checks average 0.02, 0.03 and 0.07 eV at charges 0, ±1 and ±2 (about 9, 3 and 6% of the initial-state changes), though far-reaching forms have none. At ±3 and ±4, where few have one, the correction for the defect's images averages 0.4 eV (25%). No higher charge has one, so those are the least sure. ", "conventions": "A shift is positive where the binding energy is higher, and counts from a layer's mean line in the clean stack: Si 2p from that of the amorphous Si₃N₄ and O 1s from that of the amorphous SiO₂. A mean line is that of the layer's regular inner atoms, with their mean initial state and the mean screening of up to three of them. A shift's initial-state part is that of the core's Kohn–Sham level in the ground state, and its final-state part is the rest, which comes from how the hole is screened. Each binding energy is calculated as a difference from the same line in a gas, and put on an absolute scale by the measured Si 2p at 107.3 eV in SiH₄ (as given in Ozaki, arXiv:1607.05544, 2016) and O 1s at 539.9 eV in H₂O (as given in Huang, J. Chem. Theory Comput., 20, 7990, 2024). A shift uses no measured value. The valence edge of amorphous Si₃N₄ is its bulk's, at the layer's middle in the clean stack, in each functional's own bands, and a crystal's includes spin–orbit coupling. Its distance from this cell's last filled level is our DFT code's, with r²SCAN's for PBEsol. A measurement from the Fermi level is higher by that level's height over the edge. An IAO charge is an atom's charge in our DFT code's intrinsic atomic orbitals, in HSE06, without the hole. Atoms keep their numbers in the clean stack. A depth counts from the plane that divides two layers, which an interface's own atoms can lie on either side of. Both interfaces are Si₃N₄ under SiO₂. Added atoms follow the last. A change is an atom's binding energy with the defect, less its own in the clean stack. Places in Å count from the defect's centre, with z across the layers. A size check is what a cell of twice the area, relaxed again, would add to a line's initial-state part, going by the potential at that atom in our DFT code's HSE06. The values don't include it.", "mean_lines_of_the_clean_stack": [{"line": "Si 2p", "layer": "amorphous Si₃N₄", "inner_atoms": 32, "of_which_a_hole_counts_in_the_mean": 3, "shift_eV": "the zero", "Si 2p binding energy from the valence edge of amorphous Si₃N₄, eV": {"HSE06": 100.42, "r²SCAN": 100.98, "PBEsol": 101.09}, "standard_deviation_of_their_initial_state_shifts_in_PBEsol_eV": 0.3, "slope_of_the_layer's_initial_state_shifts_along_z_in_PBEsol_eV_per_nm": 0.0, "part of the line that is screening by the other layers, in the continuum model, eV": 0.04}, {"line": "Si 2p", "layer": "amorphous SiO₂", "inner_atoms": 17, "of_which_a_hole_counts_in_the_mean": 3, "shift_eV": {"HSE06": 1.57, "r²SCAN": 1.61, "PBEsol": 1.51}, "Si 2p binding energy from the valence edge of amorphous Si₃N₄, eV": {"HSE06": 101.99, "r²SCAN": 102.59, "PBEsol": 102.6}, "standard_deviation_of_their_initial_state_shifts_in_PBEsol_eV": 0.21, "slope_of_the_layer's_initial_state_shifts_along_z_in_PBEsol_eV_per_nm": 0.02, "part of the line that is screening by the other layers, in the continuum model, eV": -0.1}, {"line": "O 1s", "layer": "amorphous SiO₂", "inner_atoms": 36, "of_which_a_hole_counts_in_the_mean": 3, "shift_eV": "the zero", "O 1s binding energy from the valence edge of amorphous Si₃N₄, eV": {"HSE06": 530.97, "r²SCAN": 531.64, "PBEsol": 531.89}, "standard_deviation_of_their_initial_state_shifts_in_PBEsol_eV": 0.14, "slope_of_the_layer's_initial_state_shifts_along_z_in_PBEsol_eV_per_nm": 0.02, "part of the line that is screening by the other layers, in the continuum model, eV": -0.1}], "the_same_atoms_in_the_clean_stack": [{"atom": "Si159", "place": "2.9 Å into the amorphous SiO₂ from interface 1", "bonds_angstrom": {"O245": 1.586, "O199": 1.613, "O242": 1.621, "O227": 1.636}, "iao_charge": 1.83, "Si 2p shift, eV": {"HSE06": 1.36, "r²SCAN": 1.39, "PBEsol": 1.29}, "parts_of_PBEsol's_shift_eV": {"initial_state": 0.35, "final_state": 0.94}}, {"atom": "Si167", "place": "5.0 Å into the amorphous SiO₂ from interface 1", "bonds_angstrom": {"O245": 1.605, "O236": 1.608, "O219": 1.62, "O259": 1.621}, "iao_charge": 1.85, "Si 2p shift, eV": {"HSE06": 1.45, "r²SCAN": 1.49, "PBEsol": 1.39}, "parts_of_PBEsol's_shift_eV": {"initial_state": 0.35, "final_state": 1.04}}, {"atom": "O227", "place": "2.6 Å into the amorphous SiO₂ from interface 1", "bonds_angstrom": {"Si159": 1.636, "Si114": 1.64}, "bond_angles_degrees": [136], "iao_charge": -0.91, "O 1s shift, eV": {"HSE06": 0.04, "r²SCAN": 0.03, "PBEsol": 0.01}, "parts_of_PBEsol's_shift_eV": {"initial_state": 0.33, "final_state": -0.32}}], "with_the_defect": [{"charge": "0", "net_spin_moment_mu_B": 0, "Fermi levels at which our DFT code's HSE06 has it lowest of the charges that stayed at the defect, in eV over the valence edge of amorphous Si₃N₄ where that layer comes nearest, in a gap of 4.44 eV": [0.0, 4.44], "place": "4.0 Å into the amorphous SiO₂ from interface 1", "new_bonds_angstrom": {"Si159–Si167": 2.35}, "atoms_with_a_hole": [{"atom": "Si159", "which": "1.4 Å from the defect's centre", "place": "3.1 Å into the amorphous SiO₂ from interface 1", "bonds_angstrom": {"O199": 1.625, "O242": 1.64, "O227": 1.671, "Si167": 2.349}, "iao_charge": 1.36, "Si 2p shift, eV": {"HSE06": 0.8, "r²SCAN": 0.78, "PBEsol": 0.77}, "parts_of_PBEsol's_shift_eV": {"initial_state": 0.24, "final_state": 0.53}, "change_eV": {"HSE06": -0.56, "r²SCAN": -0.61, "PBEsol": -0.52}, "parts_of_PBEsol's_change_eV": {"initial_state": -0.11, "final_state": -0.41}, "size_check_eV": 0.01}, {"atom": "Si167", "which": "1.3 Å from the defect's centre", "place": "4.7 Å into the amorphous SiO₂ from interface 1", "bonds_angstrom": {"O236": 1.618, "O259": 1.635, "O219": 1.644, "Si159": 2.349}, "iao_charge": 1.42, "Si 2p shift, eV": {"HSE06": 0.86, "r²SCAN": 0.85, "PBEsol": 0.84}, "parts_of_PBEsol's_shift_eV": {"initial_state": 0.23, "final_state": 0.61}, "change_eV": {"HSE06": -0.59, "r²SCAN": -0.64, "PBEsol": -0.55}, "parts_of_PBEsol's_change_eV": {"initial_state": -0.11, "final_state": -0.44}, "size_check_eV": 0.01}, {"atom": "O227", "which": "2.4 Å from the defect's centre", "place": "2.7 Å into the amorphous SiO₂ from interface 1", "bonds_angstrom": {"Si114": 1.649, "Si159": 1.671}, "bond_angles_degrees": [140], "iao_charge": -0.9, "O 1s shift, eV": {"HSE06": -0.22, "r²SCAN": -0.23, "PBEsol": -0.25}, "parts_of_PBEsol's_shift_eV": {"initial_state": 0.28, "final_state": -0.53}, "change_eV": {"HSE06": -0.26, "r²SCAN": -0.26, "PBEsol": -0.26}, "parts_of_PBEsol's_change_eV": {"initial_state": -0.05, "final_state": -0.21}, "size_check_eV": 0.01}], "near_atoms_angstrom": {"Si167": [0.4, -1.01, 0.72], "Si159": [0.81, 0.64, -0.91], "O236": [0.25, -0.16, 2.09], "O219": [-0.82, -2.09, 0.46], "O227": [0.02, 2.07, -1.27], "O199": [0.66, -0.08, -2.36], "O242": [2.34, 0.95, -0.39], "O259": [1.79, -1.85, 0.85], "Si104": [-0.61, 0.63, 3.2], "O197": [-1.68, 1.58, 2.42], "Si114": [-0.99, 2.69, -2.41], "Si176": [0.5, 0.77, -3.75], "Si164": [-1.59, -3.3, 1.24], "O248": [-1.88, -1.4, -3.15], "O212": [-2.49, 2.48, -1.88], "Si166": [3.8, 1.67, -0.48], "Si126": [2.52, -3.29, 0.81]}, "PBEsol's initial-state changes of the near atoms' lines, with no hole, eV": {"Si167 2p": -0.11, "Si159 2p": -0.11, "O236 1s": 0.06, "O219 1s": 0.16, "O227 1s": -0.05, "O199 1s": 0.05, "O242 1s": -0.08, "O259 1s": -0.1, "Si104 2p": -0.02, "O197 1s": -0.05, "Si114 2p": 0.06, "Si176 2p": -0.01, "Si164 2p": 0.12, "O248 1s": -0.03, "O212 1s": -0.06, "Si166 2p": -0.07, "Si126 2p": -0.09}}], "agreement_of_the_functionals_on_the_changes": {"margin": 0.1, "all methods": {"on_each_atom's_sign": {"agree": 3, "disagree": 0}, "on_each_pair's_order": {"agree": 2, "disagree": 0, "too_close_to_tell": 1}}, "r²SCAN against HSE06": {"on_each_atom's_sign": {"agree": 3, "disagree": 0}, "on_each_pair's_order": {"agree": 2, "disagree": 0, "too_close_to_tell": 1}, "mean_difference": -0.0333, "mean_absolute_difference_as_percent_of_the_mean_size": 7.1, "mean_absolute_difference_in_changes_between_atoms_as_percent_of_their_mean_size": 15.2}, "PBEsol against HSE06": {"on_each_atom's_sign": {"agree": 3, "disagree": 0}, "on_each_pair's_order": {"agree": 2, "disagree": 0, "too_close_to_tell": 1}, "mean_difference": 0.0267, "mean_absolute_difference_as_percent_of_the_mean_size": 5.7, "mean_absolute_difference_in_changes_between_atoms_as_percent_of_their_mean_size": 12.1}}, "median minutes for one hole on 32 CPUs, with each functional starting from the last one's orbitals": {"PBEsol": 3.3, "r²SCAN": 3.7, "HSE06": 16.2}, "run_times": ["single points of the ground state in VASP, in PBEsol, then r²SCAN, then HSE06, 2 runs (263 to 264 atoms): 3,114 to 3,132 s each on 32 vCPUs (AMD EPYC, Intel Xeon).", "single points with a core hole in VASP, in PBEsol, then r²SCAN, then HSE06, 15 runs (263 to 264 atoms): 1,031 to 1,876 s each on 32 vCPUs (AMD EPYC)."]}